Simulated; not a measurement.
{"what": "One Ar atom of 50 eV hits a monolayer of MoS₂, along the normal, as an ion from a plasma would", "aimed_at": "a point 0.1 Å from the highest Mo atom", "series": "Other records change one of the energy, the projectile, the angle, the aim and the surface.", "method": "Born–Oppenheimer dynamics on r²SCAN forces from plane-wave PAW DFT in VASP, at a cutoff of 400 eV, with the PAW files S_GW, Mo_sv_GW and Ar_GW, the Γ point, Gaussian smearing of 0.08 eV and no dipole correction. Our script moved the atoms by velocity Verlet, with a varying time step. The slab was relaxed in r²SCAN, to forces of 0.01 eV/Å, and starts at rest, with no thermal or zero-point motion. The Ar arrives as a neutral atom with 50 eV far from the surface, and stands for an ion that has been neutralised on its way in. Atoms over 7.1 Å to the side of the first contact have a weak friction, which takes up what would have spread sideways, unless the projectile has touched them or they're off their sites. Spin-polarised states are tried as atoms come loose. They're also tried every 70 steps while a bond is broken. Up to 32 more trials come every four steps while a recoil of B, C, N, O, S, Se, Mo or W that has been torn from its bonds has no moment, or has come back with a high spin (when a lower one is tried), and up to 20 of them every ten steps while a bond is broken and there's no spin. A torn recoil counts as loose. If a trial's state is lower, and the atom or group that gains the moment is loose, that gets the difference back as motion, having been pulled back by too high a state. Otherwise the difference is lost. Whatever comes clear of the slab is taken out of the cell, and its energy is corrected for the rest of its way by calculating it and the slab apart. The run ends 60 fs after the last atom had 1 eV or was on its way out, or at a limit of time or steps. It goes on for up to 510 fs after the hardest collision while a halogen, or a projectile heavier than He, is driven in and most of the energy is potential, since it may then rebound. If a bond has changed, or the slab has gained or lost an atom, it's then relaxed with its back held, which is a sudden quench.", "surface": "The sheet has the bulk crystal's lattice, and hangs free. For this impact it was repeated sideways, to 2.25 times the area. The cell is Mo₃₆S₇₂, over 314 Å², and 3.1 Å thick.", "known_errors": "This is one trajectory, and no yield or mean. The first collision changes smoothly with the aim and the energy, but what leaves and what damage stays can change wholly with a shift of a few tenths of an Å, as a real surface's vibrations would bring. The surface is undamaged, where one under a plasma is soon disordered. The electrons stay in their ground state, so an ion's neutralisation energy and any heating of the electrons are left out. Along the part of its path that lies no more than 1 Å outside the slab, Lindhard and Scharff's formula puts the projectile's loss to them at 1.3 eV (3% of its energy), which is only a rough guide for so slow an atom. The usual cells' sizes and frictions were tested with the learned potential NEP89 and a ZBL repulsion, on 780 impacts of Ar at 25 to 75 eV on 13 surfaces, against cells of about 800 to 1,500 atoms, which for the amorphous ones were wider but no deeper. The projectile's fate was the same in 97%, and the energy that it kept differed by a mean 0.4% of the impact's. Where either cell lost an atom off its top, both lost as many in about 70%. The counts of broken bonds differed by 28% of their mean. The sheet has no substrate, which would stiffen it, and could catch or send back what passes through. This sort of impact hasn't been checked against measurements.", "depths": "Depths count down from the host's top, which is the highest atom of its own elements in the slab at rest, outside any loose molecule, and are negative above that. Bonds are judged by distance.", "first_atoms_near_the_line_of_flight_in_r²SCAN": [{"atom": "S", "depth_Å": 0.0, "off_the_line_by_Å": 1.77, "bonded_to": "3 Mo", "its_shortest_bond_Å": 2.4, "Bader_charge_e": -0.65}, {"atom": "S", "depth_Å": 0.0, "off_the_line_by_Å": 1.8, "bonded_to": "3 Mo", "its_shortest_bond_Å": 2.4, "Bader_charge_e": -0.65}, {"atom": "S", "depth_Å": 0.0, "off_the_line_by_Å": 1.93, "bonded_to": "3 Mo", "its_shortest_bond_Å": 2.4, "Bader_charge_e": -0.65}, {"atom": "Mo", "depth_Å": 1.56, "off_the_line_by_Å": 0.1, "bonded_to": "6 S", "its_shortest_bond_Å": 2.4, "Bader_charge_e": 1.29}], "outcome_in_r²SCAN": "The Ar is reflected, and keeps 7.64 eV (15.3% of its energy). Knocked out through the back: Mo. Once relaxed, atoms of the slab that have moved by over 1 Å: none. The furthest move is 0.68 Å. Bonds between its remaining atoms that are broken: none. New ones: 1 S–S (2.05 Å).", "the_trajectory_in_r²SCAN": {"fs": 369, "steps": 135, "the_projectile's_greatest_depth_Å": 0.25, "its_closest_approaches_Å": {"Mo": 1.45, "S": 1.92}, "falls_to_a_lower_electronic_state": ["0.30 eV at 38 fs", "0.08 eV at 349 fs"], "what_came_clear": [{"what": "Ar", "through": "the top", "clear_after_fs": 104, "kinetic_energy_far_away_eV": 7.64, "degrees_from_the_normal": 8, "turned_by_degrees": 172, "cost_of_the_rest_of_its_way_when_taken_out_eV": 0.02}, {"what": "Mo", "through": "the back", "clear_after_fs": 154, "from_depths_Å": [1.6], "kinetic_energy_far_away_eV": 8.12, "degrees_from_the_normal": 6, "cost_of_the_rest_of_its_way_when_taken_out_eV": 0.1}], "greatest_kinetic_energy_of_one_of_the_slab's_atoms_eV": {"S": {"in_the_trajectory": 2.84, "from_a_head-on_collision_of_two_free_atoms": 49.4}, "Mo": {"in_the_trajectory": 20.35, "from_a_head-on_collision_of_two_free_atoms": 41.51}}, "where_the_energy_is_at_the_end_eV": {"the_motion_of_all_that_left": 15.76, "the_motion_of_all_that_stayed": 8.84, "potential_energy": 22.54, "taken_up_by_friction": 2.5, "lost_in_changes_of_electronic_state": 0.46, "lost_by_the_total's_error": -0.1}, "some_steps": {"columns": ["fs", "the projectile's depth, Å", "its kinetic energy, eV", "its nearest atom, Å", "the slab's kinetic energy, eV", "the potential energy, eV"], "rows": [[0.8, -3.27, 50.02, "S 3.72", 0.0, -0.02], [5.0, -2.62, 49.85, "S 3.16", 0.0, 0.16], [9.2, -1.97, 48.65, "S 2.65", 0.01, 1.36], [13.5, -1.32, 43.89, "S 2.22", 0.11, 6.02], [18.2, -0.68, 33.64, "S 1.96", 1.12, 15.31], [23.7, -0.05, 18.83, "Mo 1.64", 4.8, 26.34], [27.8, 0.22, 1.93, "Mo 1.45", 12.35, 35.97], [39.8, -0.18, 6.35, "S 2.52", 27.6, 16.0], [61.6, -1.44, 7.54, "S 3.21", 24.06, 18.35], [72.3, -2.08, 7.63, "S 3.42", 19.48, 22.85], [83.0, -2.72, 7.67, "S 3.61", 16.25, 26.04], [104.4, -4.01, 7.66, "S 4.16", 15.44, 26.81], [147.3, null, null, null, 21.49, 20.64], [357.1, null, null, null, 10.51, 21.07]]}}, "the_hardest_collision": {"about": "The step with the greatest force on the projectile, before anything had left. Its potential energy counts from the slab at rest and the projectile far away, and is a single point in each method on r²SCAN's structures.", "fs": 27.8, "depth_Å": 0.22, "nearest_atom": "Mo", "distance_Å": 1.45, "r²SCAN_force_eV_per_Å": 80.6, "the_projectile's_kinetic_energy_eV": 1.93, "potential_energy_eV": {"r²SCAN": 35.97, "r²SCAN+rVV10": 35.77, "PBEsol": 34.04, "RPBE": 36.31}, "the_methods'_spread": "2.27 eV, which is 5% of the impact's energy"}, "afterwards": {"about": "The slab was relaxed in r²SCAN to forces of 0.05 eV/Å, which can leave a few tenths of an eV of strain. The lasting energy is that of this slab, and of each atom or group that was taken out, relaxed and at rest, over the untouched slab's and the free projectile's. The other methods' are single points on r²SCAN's structures. One k-point couples the damage to its periodic images, so each method's value includes +0.04 eV, by which a shifted 2×2 mesh changes r²SCAN's on the same structures. Places are given less the layer's own drift and ripples.", "lasting_energy_eV (negative is downhill)": {"r²SCAN": 13.24, "r²SCAN+rVV10": 13.58, "PBEsol": 14.53, "RPBE": 12.81}, "methods_on_its_sign": "they agree", "starting_places_with_no_like_atom_within_1_Å": "1 Mo"}, "starting_structure": {"about": "36 atoms at and beneath the first contact, relaxed in r²SCAN. All places are in Cartesian Å, with x and y from the aim, and z from the host's top. The line of flight crosses x = y = 0 at z = -1.56.", "cell": [[-19.039, 0.0, 0.0], [-9.52, -16.488, 0.0], [0.0, 0.0, 17.1]], "r²SCAN_gap_on_these_k-points_eV": 1.78, "atoms": ["S 1.49 -0.95 0.00", "S -0.10 1.80 0.00", "S -1.68 -0.95 0.00", "S 3.08 1.80 0.00", "S -0.10 -3.70 0.00", "S -3.27 1.80 0.00", "S 4.66 -0.95 0.00", "S 1.49 4.55 0.00", "S 3.08 -3.70 0.00", "S -1.68 4.55 0.00", "S -3.27 -3.70 0.00", "S -4.86 -0.95 0.00", "Mo -0.10 -0.03 -1.56", "Mo 3.08 -0.03 -1.56", "Mo 1.49 2.71 -1.56", "Mo 1.49 -2.78 -1.56", "Mo -1.68 2.71 -1.56", "Mo -1.68 -2.78 -1.56", "Mo -3.27 -0.03 -1.56", "Mo 4.66 2.71 -1.56", "Mo 4.66 -2.78 -1.56", "Mo -0.10 5.46 -1.56", "Mo -0.10 -5.53 -1.56", "Mo -4.86 2.71 -1.56", "S 1.49 -0.95 -3.11", "S -0.10 1.80 -3.11", "S -1.68 -0.95 -3.11", "S 3.08 1.80 -3.11", "S -0.10 -3.70 -3.11", "S -3.27 1.80 -3.11", "S 4.66 -0.95 -3.11", "S 1.49 4.55 -3.11", "S 3.08 -3.70 -3.11", "S -1.68 4.55 -3.11", "S -3.27 -3.70 -3.11", "S -4.86 -0.95 -3.11"]}, "run_times": ["r²SCAN relaxation in VASP (108 atoms): 1,553 s on 32 vCPUs (AMD EPYC).", "single points of a free atom or molecule in VASP, in several spin states (r²SCAN), 2 runs (1 atoms): 32 to 623 s each on 16 vCPUs (AMD EPYC).", "a leg of a r²SCAN trajectory in VASP, 9 runs (109 atoms): 7,529 to 15,133 s each on 32 vCPUs (AMD EPYC).", "single points in VASP (r²SCAN, r²SCAN+rVV10, PBEsol, RPBE), 3 runs (107 to 109 atoms): 846 to 3,187 s each on 32 vCPUs (AMD EPYC, Intel Xeon).", "single points of a free atom or molecule in VASP, in several spin states (r²SCAN, r²SCAN+rVV10, PBEsol, RPBE), 2 runs (1 atoms): 54 to 851 s each on 16 vCPUs (AMD EPYC, Intel Xeon).", "r²SCAN relaxation in VASP, after an impact (107 atoms): 4,524 s on 32 vCPUs (AMD EPYC).", "single point in VASP (r²SCAN), 2 runs (107 to 108 atoms): 1,267 to 1,836 s each on 32 vCPUs (AMD EPYC).", "r²SCAN single point in VASP, with Bader's charges by critic2 (108 atoms): 309 s on 32 vCPUs (AMD EPYC)."]}